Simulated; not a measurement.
{"formula": "Ge3As2P", "space_group": "C2/m", "property": "Seebeck coefficient against doping and temperature", "of": {"carriers": "electrons"}, "method": {"name": "Boltzmann equation at a constant relaxation time, on r²SCAN's bands with spin–orbit coupling and without rVV10", "program": "The DFT code and BoltzTraP2 26.3.1", "known_error": "In our tests on 18 doped crystals with gaps under 1 eV in r²SCAN, it missed 76 measured coefficients by 24 μV/K in the median, and nine in ten by under 100. Our checks add no k-points between the lines that a note describes, so a value can occasionally be off by several times what they show, above all where many bands cross near an edge, as in a supercell."}, "notes": ["Each mass is that of one parabolic band with as many electrons and the same conductivity or Seebeck coefficient. Those are of the electrons alone, and count the undoped crystal's own among them.", "The values without an axis are for grains of all orientations side by side. In so low a symmetry the axes are the conductivity's principal ones, which are found anew at each doping and temperature.", "While one sign of carrier conducts, the coefficient depends on how the relaxation time changes with energy, and not on its length. The second set of values has scattering in proportion to the density of states, which in doped crystals missed measurements by more, nearly always falling short, and sometimes had the wrong sign.", "Doping only moves the Fermi level in the static crystal's bands, which is crude at 10²¹ per cm³. Phonon drag and polarons are left out, and whether the crystal can be so doped or so heated isn't calculated."], "caution": "Some of these results are doubtful; see the notes after them.", "values": {"net_doping_per_cm3": [1e+18, 1e+19, 1e+20, 1e+21], "seebeck_coefficient_microvolt_per_K": {"300 K": [-501, -309, -148, -50], "600 K": [-608, -427, -240, -100], "900 K": [-182, -458, -302, -139]}, "seebeck_coefficient_with_scattering_by_density_of_states_microvolt_per_K": {"300 K": [-416, -224, -73, -16], "600 K": [-503, -332, -154, -44], "900 K": [89, -328, -212, -72]}, "seebeck_coefficient_by_axis_microvolt_per_K": {"best conducting": {"300 K": [-487, -295, -142, -58], "600 K": [-609, -414, -229, -111], "900 K": [124, -479, -314, -151]}, "second": {"300 K": [-508, -315, -150, -38], "600 K": [-621, -434, -247, -79], "900 K": [-276, -471, -283, -116]}, "third": {"300 K": [-521, -328, -156, -54], "600 K": [-586, -438, -248, -111], "900 K": [-554, -407, -313, -151]}}, "conductivity_over_relaxation_time_1e18_per_ohm_m_s": {"300 K": [0.069, 0.69, 6.9, 54], "600 K": [0.065, 0.64, 6.2, 53], "900 K": [0.22, 0.61, 5.7, 50]}, "conductivity_over_relaxation_time_by_axis_1e18_per_ohm_m_s": {"best conducting": {"300 K": [0.092, 0.91, 8.3, 64], "600 K": [0.078, 0.77, 7.3, 65], "900 K": [0.26, 0.72, 6.8, 64]}, "second": {"300 K": [0.074, 0.75, 7.7, 60], "600 K": [0.073, 0.72, 7.1, 55], "900 K": [0.23, 0.67, 6.3, 50]}, "third": {"300 K": [0.04, 0.41, 4.5, 37], "600 K": [0.044, 0.42, 4.2, 38], "900 K": [0.16, 0.46, 4.0, 38]}}, "undoped_seebeck_coefficient_microvolt_per_K": {"300 K": 63, "600 K": -26, "900 K": -44}, "undoped_seebeck_coefficient_with_scattering_by_density_of_states_microvolt_per_K": {"300 K": null, "600 K": 196, "900 K": 200}, "undoped_seebeck_coefficient_by_axis_microvolt_per_K": {"best conducting": {"300 K": 809, "600 K": 380, "900 K": 239}, "second": {"300 K": -444, "600 K": -197, "900 K": -146}, "third": {"300 K": -1067, "600 K": -693, "900 K": -547}}, "undoped_conductivity_over_relaxation_time_1e18_per_ohm_m_s": {"300 K": 6.1e-06, "600 K": 0.013, "900 K": 0.21}, "undoped_conductivity_over_relaxation_time_by_axis_1e18_per_ohm_m_s": {"best conducting": {"300 K": 9.5e-06, "600 K": 0.018, "900 K": 0.29}, "second": {"300 K": 4.7e-06, "600 K": 0.012, "900 K": 0.21}, "third": {"300 K": 4.2e-06, "600 K": 0.0081, "900 K": 0.12}}, "undoped_carriers_of_each_sign_per_cm3": {"300 K": 42000000000000.0, "600 K": 9.7e+16, "900 K": 1.8e+18}, "fermi_level_above_the_conduction_band_bottom_eV": {"300 K": [-0.08, -0.01, 0.07, 0.25], "600 K": [-0.22, -0.1, 0.03, 0.23], "900 K": [-0.34, -0.22, -0.04, 0.21]}, "conductivity_mass_in_electron_masses": {"300 K": [0.41, 0.41, 0.41, 0.52], "600 K": [0.44, 0.44, 0.45, 0.54], "900 K": [0.49, 0.49, 0.5, 0.56]}, "seebeck_mass_in_electron_masses": {"300 K": [1.1, 1.1, 1.3, 1.7], "600 K": [1.4, 1.4, 1.5, 1.8], "900 K": [1.6, 1.6, 1.6, 1.8]}, "highest_power_factor_over_relaxation_time_1e10_W_per_m_K2_s": {"300 K": 17, "600 K": 52, "900 K": 98}, "doping_at_that_power_factor_per_cm3": {"300 K": 2e+20, "600 K": 1e+21, "900 K": 1e+21}, "seebeck_coefficient_at_that_power_factor_microvolt_per_K": {"300 K": -103, "600 K": -100, "900 K": -139}, "gap_of_these_bands_eV": 0.68}, "structure": {"cell": {"a": 15.843, "b": 3.729, "c": 9.525, "beta": 103.19}, "sites": [["Ge", "4i", 0.0681, 0, 0.0917], ["Ge", "4i", 0.2554, 0, 0.709], ["Ge", "4i", 0.3701, 0, 0.5745], ["As", "4i", 0.0331, 0, 0.3331], ["As", "4i", 0.3419, 0, 0.9566], ["P", "4i", 0.339, 0, 0.3226]], "relaxed_in": "r²SCAN+rVV10", "starting_structure": "a calculated one, made by putting other elements into a structure from the Materials Project or the Crystallography Open Database and relaxing it with the learned potential PET-OMat"}, "ground_state": {"method": "r²SCAN+rVV10", "program": "dft", "energy_above_hull_meV_per_atom": 1, "magnetic_order": "none"}, "notes_on_the_results": {"notes": ["The undoped crystal's own electrons and holes change the coefficient by 10 μV/K or more up to 10¹⁸ per cm³ at 600 K and up to 10¹⁹ at 900 K, and the second set's often at heavier doping and lower temperature too. Those values hang on the gap, and on giving electrons and holes the same relaxation time. r²SCAN usually makes a gap too narrow. HSE06 gives these bands a gap of 0.98 eV.", "The bands have a gap of 0.68 eV, against a gap of 0.68 eV without spin–orbit coupling.", "Within 0.3 eV of their bottom, the conduction bands have minima at a point near k = (0.99, 0.47, −0.5) (2 valleys), at a point near k = (0.91, 0, −0.33) (2 valleys, 0.04 eV higher), at a point near k = (0, 0.35, 0.5) (2 valleys, 0.12 eV higher), at a point near k = (0.56, 0, 0.23) (2 valleys, 0.15 eV higher) and further off at other points. Here k is in the reciprocal axes of the conventional cell. Valleys with a barrier of under 15 meV between them count as one. Where two bands cross, the interpolation can make the crossing look like a valley.", "The sums count the calculated bands' states within 1.2 eV of the band edges, with BoltzTraP2's limit on the Fermi function's argument (fd._FD_XMAX) set to 60. For the second set, our script finds the mean squared velocity at each energy in bins of 0.005 meV, on up to eight randomly shifted k-meshes.", "BoltzTraP2 interpolated the bands from 1,407 k-points that symmetry leaves distinct, and misses further points near the edges by about 2 meV. The crystal's lattice planes lie up to 9.3 Å apart, so each k-point near a band edge was put on a line of 12 across the zone, at right angles to those planes. As a check, the sums were repeated with lines of half as many, and with a Fourier series that is smoother from one line to the next, each time with other random shifts. That changes the given tables of Seebeck coefficients and conductivities by 2% or less, with a coefficient's size taken as at least 86 μV/K and at most 500. Any that it changes by over 5%, or doesn't give, is null, as is an axis's coefficient wherever its conductivity is. So is any mass or power factor that rests on one, or itself changes by over 10%, or whose best doping isn't settled.", "The undoped values hang on the gap, and the coefficient above all on the assumption that electrons and holes have the same relaxation time. At 600 and 900 K the two sets disagree even in its sign, so the bands alone don't settle it. At 300 and 600 K they hold only for a perfect crystal, since a real one's defects can outnumber so few carriers.", "The highest power factor is sought among the dopings of 10¹⁷ to 10²¹ per cm³ that give the coefficient the carriers' own sign, and leave the Fermi level within 0.5 eV of the gap. At 600 and 900 K it is still rising at one of those limits.", "The remaining notes are on the crystal's structure and ground state.", "At its size, the gap in r²SCAN+rVV10 is typically 20 to 40% too narrow, by our tests, and can be under half the real one."]}, "run_times": {"this_property": ["r²SCAN single point, 2 runs (12 atoms): 10 s (36 k-points) and 15 s (144 k-points) on 4 vCPUs (AMD EPYC).", "r²SCAN single point with band energies, 2 runs (12 atoms, 96 k-points): 8 s (bands at 39 k-points) and 20 s (bands at 139 k-points) on 16 vCPUs (AMD EPYC).", "r²SCAN single point with band energies (12 atoms, 96 k-points, bands at 20 k-points): 18 s on 4 vCPUs (AMD EPYC).", "r²SCAN+SOC single point with band energies, 5 runs (12 atoms, 81 k-points): from 19 s (bands at 43 k-points) to 1.7 min (bands at 200 k-points) on 16 vCPUs, summing to 4.3 min.", "r²SCAN+SOC single point with band energies, 4 runs (12 atoms, 81 k-points): from 47 s to 4.6 min (both of those: bands at 209 k-points) on 16 vCPUs (Intel Xeon), summing to 9.5 min.", "BoltzTraP2, band interpolation and Boltzmann transport, 3 runs (12 atoms, 8 bands): from 32 s (1,407 irreducible k-points) to 73 s (1,197 irreducible k-points) on 4 vCPUs, summing to 2.9 min.", "BoltzTraP2, band interpolation and search for valleys (12 atoms, 8 bands, 578 irreducible k-points): 17 s on 4 vCPUs (Intel Xeon).", "Together these used 4.1 vCPU-hours."]}}